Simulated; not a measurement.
{"formula": "Rh6ZnIn5", "space_group": "Cmmm", "property": "relaxed structure and formation energy", "method": {"name": "r²SCAN", "program": "dft", "known_error": "On alloys and other crystals with few anions or none in our tests, it missed measured formation enthalpies by 0.05 eV per atom and volumes by 1.5% on average. Its competing phases and elements may have used any of our builds. Put on one zero, their energies agreed within 0.13 meV per atom in nine of ten, but about one magnetic run in fifty ended in another state."}, "notes": ["A learned potential took the relaxation's first steps, and DFT finished it. No distortion of lower symmetry was looked for, except any that an order of spins or orbitals brings, so the crystal may be unstable against one.", "The hull is built from a list of measured and predicted phases of these elements, in the same method. Most of those were relaxed by a learned potential and then loosely by DFT, which in a few left the potential's cell as it was.", "In our tests the cohesive energies of 22 transition metals missed by 0.4 eV per atom on average, and a compound carries its elements' errors in proportion.", "The states at the Fermi level are averaged over about 0.1 eV.", "A label such as Rh1 counts that element's sites, in the structure's order.", "The formation energy is relative to fcc Rh, hcp Zn and tetragonal In.", "Our list of phases has no other structure of this formula, so none was compared."], "structure": {"cell": {"a": 4.483, "b": 13.445, "c": 6.343}, "sites": [["Rh", "4k", 0, 0, 0.2459], ["Rh", "8n", 0, 0.3354, 0.2463], ["Zn", "2b", 0.5, 0, 0], ["In", "2c", 0.5, 0, 0.5], ["In", "4i", 0, 0.1644, 0], ["In", "4j", 0, 0.1673, 0.5]], "relaxed_in": "r²SCAN", "before_relaxation": {"source": "a calculated one from the Alexandria database", "space_group": "Cmmm", "cell": {"a": 4.529, "b": 13.56, "c": 6.417}, "sites": [["Rh", "4k", 0, 0, 0.246], ["Rh", "8n", 0, 0.3354, 0.2463], ["Zn", "2b", 0.5, 0, 0], ["In", "2c", 0.5, 0, 0.5], ["In", "4i", 0, 0.1645, 0], ["In", "4j", 0, 0.1673, 0.5]]}}, "values": {"formation_energy_eV_per_atom": -0.521, "energy_above_hull_meV_per_atom": 0, "cohesive_energy_eV_per_atom": 4.36, "band_gap_eV": 0.0, "states_at_fermi_level_per_eV_per_atom": 0.21, "unenhanced_sommerfeld_coefficient_mJ_per_K2_per_mol_of_atoms": 0.5, "density_g_per_cm3": 10.92, "volume_Å3_per_atom": 15.93, "magnetic_order": "none", "dimensions_of_bonding": 3, "is_polar": false, "nearest_neighbours_Å": {"Rh–In": 2.7, "Rh–Zn": 2.71}, "neighbours": {"Rh1": "6 In (2 at 2.70, 2 at 2.76 and 2 at 2.77 Å), 2 Zn at 2.73 Å and 6 Rh (1 at 3.12, 4 at 3.15 and 1 at 3.22 Å)", "Rh2": "1 Zn at 2.71 Å, 7 In at 2.73 to 2.78 Å and 6 Rh at 3.12 to 3.22 Å", "Zn": "8 Rh (4 at 2.71 and 4 at 2.73 Å) and 6 In (4 at 3.15 and 2 at 3.17 Å)", "In1": "8 Rh (4 at 2.74 and 4 at 2.76 Å), 2 Zn at 3.17 Å and 4 In at 3.18 Å", "In2": "8 Rh (2 at 2.70, 4 at 2.73 and 2 at 2.78 Å), 2 Zn at 3.15 Å and 4 In (2 at 3.17 and 2 at 3.21 Å)", "In3": "8 Rh (4 at 2.76 and 4 at 2.77 Å) and 6 In (2 at 3.16, 2 at 3.17 and 2 at 3.18 Å)"}, "lowest_mixture_of_other_formulas": [{"formula": "Rh4ZnIn3", "space_group": "P4/mmm", "share_of_atoms": 0.667, "formation_energy_eV_per_atom": -0.517, "structure_is_from": "Alexandria"}, {"formula": "RhIn", "space_group": "Pm-3m", "share_of_atoms": 0.333, "formation_energy_eV_per_atom": -0.515, "structure_is_from": "the Materials Project"}], "energy_above_that_mixture_meV_per_atom": -5}, "notes_on_the_results": {"notes": ["The relaxed crystal is itself among the listed phases, one from Alexandria.", "No lower state came from starting with parallel spins."]}, "run_times": {"relaxation_and_ground_state": ["The learned potential PET-MAD, first guess at the structure, which DFT may not use (12 atoms): 22 s on 4 vCPUs (Intel Xeon).", "r²SCAN single point, 4 runs (12 atoms): from 10 s (162 k-points, light settings) to 21 s (162 k-points, spin-polarised, light settings) on 4 vCPUs, summing to 66 s.", "r²SCAN single point (12 atoms, 480 k-points): 10 s on 16 vCPUs (AMD EPYC).", "r²SCAN relaxation, 2 runs (12 atoms, 4 steps): 10 s (192 k-points) and 18 s (480 k-points) on 16 vCPUs (AMD EPYC).", "r²SCAN single point with band energies (12 atoms, 216 k-points, bands at 214 k-points): 14 s on 16 vCPUs (AMD EPYC).", "Together these used 20 vCPU-minutes."]}}